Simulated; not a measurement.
{"material": "amorphous Si₀.₇Al₀.₃O₁.₈₅ on GaN", "family": "amorphous insulators on GaN and silicon carbide", "design": {"channel": "GaN", "host": "Si", "guest": "Al", "share": 0.3, "nitrogen": 0}, "what": "one periodic stack of amorphous Si₀.₇Al₀.₃O₁.₈₅ and GaN(0001), with two interfaces", "formula": "Al12Ga120H18N120O83Si28", "method": "Quenched from the melt with the learned potential PET-MAD, and partly relaxed in r²SCAN with the channel's inner planes held. The barriers use this stack's line-up, HSE06 edges for the channel, and dielectric-dependent PBE0 edges for the vibrating glass. The channel is two mirrored halves, whose backs are capped with hydrogen and face each other across a gap.", "check_against_measurements": {"summary": "Barriers for holes were compared with 18 photoemission values from three groups, mostly of simple oxides on GaN. A change of insulator within one group's values was 0.63 eV off, against 1.03 eV for predicting no change, but among the metal oxides alone it was hardly better than predicting no change. Barriers for electrons failed the same check (1.6 eV off, no better than no change), and oxynitrides, the interface's own dipole and the other properties are unchecked.", "properties": {"barrier for holes": {"bar": "missed, with an error in a change of 0.63 eV, where 0.5 was allowed and predicting no change gives 1.03", "least_change_taken_as_resolved": "0.65 eV"}}, "failed": {"barrier for electrons": "an error in a change of 1.63 eV, against a bar of 0.50 and 1.60 for predicting no change"}}, "caveats": ["The hybrid's gaps of these glasses can miss those of real films by about 2 eV either way. Silica's is 9.9 eV against a measured 8.9 (Afanas'ev and Stesmans, 2000), and MgO's barriers on GaN are 2.3 eV for holes and 0.1 for electrons, against a measured 1.2 and 2.8 (Supardan and colleagues, 2019)."], "caution": "Some of these results are doubtful; see the notes after them.", "against_photoemission": "This very pair wasn't compared. In the check's SiO₂ on GaN, the barrier for holes is within 0.1 eV of the median of 2 series of measurements (whose values span 1.2 eV). This design may miss by another amount.", "quench_ps": 13.8, "barriers_ev": {"electrons": 3.756, "holes": 2.027}, "r2scan_gap_at_one_k_point_ev": 2.071, "largest_force_left_ev_angstrom": 0.05, "structure_from_learned_potential": {"lattice_angstrom": [[9.567, 5.524, 0.0], [-9.567, 5.524, 0.0], [0.0, 0.0, 46.7]], "sites_fractional": [["Ga", 0.0019, 0.5095, 0.5988], ["Ga", 0.1709, 0.8399, 0.5984], ["Ga", 0.003, 0.0075, 0.6003], ["Ga", 0.1685, 0.3395, 0.602], ["Ga", 0.3283, 0.668, 0.6012], ["Ga", 0.3441, 0.172, 0.6014], ["Ga", 0.4968, 0.4987, 0.6009], ["Ga", 0.6688, 0.8371, 0.5996], ["Ga", 0.5051, 0.0067, 0.5987], ["Ga", 0.6715, 0.3462, 0.601], ["Ga", 0.8346, 0.6803, 0.599], ["Ga", 0.8361, 0.1754, 0.5997], ["N", 0.1671, 0.6718, 0.585], ["N", 0.3386, 0.0049, 0.5862], ["N", 0.1732, 0.1713, 0.5889], ["N", 0.3314, 0.5038, 0.5874], ["N", 0.5008, 0.8353, 0.5879], ["N", 0.5037, 0.336, 0.5857], ["N", 0.6615, 0.6689, 0.5865], ["N", 0.836, 0.0051, 0.587], ["N", 0.6695, 0.1769, 0.5867], ["N", 0.8358, 0.5119, 0.5867], ["N", 0.0061, 0.8442, 0.5861], ["N", 0.0012, 0.3409, 0.5869], ["Ga", 0.1669, 0.667, 0.5443], ["Ga", 0.334, 0.0011, 0.5447], ["Ga", 0.1683, 0.1676, 0.5459], ["Ga", 0.3331, 0.5003, 0.5457], ["Ga", 0.4995, 0.8327, 0.5453], ["Ga", 0.5006, 0.3334, 0.5449], ["Ga", 0.665, 0.666, 0.5449], ["Ga", 0.8338, 0.0005, 0.5449], ["Ga", 0.6671, 0.1688, 0.545], ["Ga", 0.8332, 0.5011, 0.5449], ["Ga", 0.001, 0.8348, 0.5446], ["Ga", 0.0007, 0.3345, 0.5451], ["N", 0.0, 0.5, 0.5315], ["N", 0.1667, 0.8333, 0.5315], ["N", 0.0, 0.0, 0.5315], ["N", 0.1667, 0.3333, 0.5315], ["N", 0.3333, 0.6667, 0.5315], ["N", 0.3333, 0.1667, 0.5315], ["N", 0.5, 0.5, 0.5315], ["N", 0.6667, 0.8333, 0.5315], ["N", 0.5, 0.0, 0.5315], ["N", 0.6667, 0.3333, 0.5315], ["N", 0.8333, 0.6667, 0.5315], ["N", 0.8333, 0.1667, 0.5315], ["Ga", 0.0, 0.5, 0.4896], ["Ga", 0.1667, 0.8333, 0.4896], ["Ga", 0.0, 0.0, 0.4896], ["Ga", 0.1667, 0.3333, 0.4896], ["Ga", 0.3333, 0.6667, 0.4896], ["Ga", 0.3333, 0.1667, 0.4896], ["Ga", 0.5, 0.5, 0.4896], ["Ga", 0.6667, 0.8333, 0.4896], ["Ga", 0.5, 0.0, 0.4896], ["Ga", 0.6667, 0.3333, 0.4896], ["Ga", 0.8333, 0.6667, 0.4896], ["Ga", 0.8333, 0.1667, 0.4896], ["N", 0.1667, 0.6667, 0.4759], ["N", 0.3333, 1.0, 0.4759], ["N", 0.1667, 0.1667, 0.4759], ["N", 0.3333, 0.5, 0.4759], ["N", 0.5, 0.8333, 0.4759], ["N", 0.5, 0.3333, 0.4759], ["N", 0.6667, 0.6667, 0.4759], ["N", 0.8333, 1.0, 0.4759], ["N", 0.6667, 0.1667, 0.4759], ["N", 0.8333, 0.5, 0.4759], ["N", 0.0, 0.8333, 0.4759], ["N", 1.0, 0.3333, 0.4759], ["Ga", 0.1667, 0.6667, 0.434], ["Ga", 0.3333, 1.0, 0.434], ["Ga", 0.1667, 0.1667, 0.434], ["Ga", 0.3333, 0.5, 0.434], ["Ga", 0.5, 0.8333, 0.434], ["Ga", 0.5, 0.3333, 0.434], ["Ga", 0.6667, 0.6667, 0.434], ["Ga", 0.8333, 1.0, 0.434], ["Ga", 0.6667, 0.1667, 0.434], ["Ga", 0.8333, 0.5, 0.434], ["Ga", 0.0, 0.8333, 0.434], ["Ga", 1.0, 0.3333, 0.434], ["N", 0.0, 0.5, 0.4203], ["N", 0.1667, 0.8333, 0.4203], ["N", 0.0, 0.0, 0.4203], ["N", 0.1667, 0.3333, 0.4203], ["N", 0.3333, 0.6667, 0.4203], ["N", 0.3333, 0.1667, 0.4203], ["N", 0.5, 0.5, 0.4203], ["N", 0.6667, 0.8333, 0.4203], ["N", 0.5, 0.0, 0.4203], ["N", 0.6667, 0.3333, 0.4203], ["N", 0.8333, 0.6667, 0.4203], ["N", 0.8333, 0.1667, 0.4203], ["Ga", 0.0, 0.5, 0.3783], ["Ga", 0.1667, 0.8333, 0.3783], ["Ga", 0.0, 0.0, 0.3783], ["Ga", 0.1667, 0.3333, 0.3783], ["Ga", 0.3333, 0.6667, 0.3783], ["Ga", 0.3333, 0.1667, 0.3783], ["Ga", 0.5, 0.5, 0.3783], ["Ga", 0.6667, 0.8333, 0.3783], ["Ga", 0.5, 0.0, 0.3783], ["Ga", 0.6667, 0.3333, 0.3783], ["Ga", 0.8333, 0.6667, 0.3783], ["Ga", 0.8333, 0.1667, 0.3783], ["N", 0.1667, 0.6667, 0.3646], ["N", 0.3333, 1.0, 0.3646], ["N", 0.1667, 0.1667, 0.3646], ["N", 0.3333, 0.5, 0.3646], ["N", 0.5, 0.8333, 0.3646], ["N", 0.5, 0.3333, 0.3646], ["N", 0.6667, 0.6667, 0.3646], ["N", 0.8333, 1.0, 0.3646], ["N", 0.6667, 0.1667, 0.3646], ["N", 0.8333, 0.5, 0.3646], ["N", 0.0, 0.8333, 0.3646], ["N", 1.0, 0.3333, 0.3646], ["H", 0.3333, 1.0, 0.3428], ["H", 0.1667, 0.1667, 0.3428], ["H", 0.3333, 0.5, 0.3428], ["H", 0.5, 0.8333, 0.3428], ["H", 0.6667, 0.6667, 0.3428], ["H", 0.6667, 0.1667, 0.3428], ["H", 0.8333, 0.5, 0.3428], ["H", 0.0, 0.8333, 0.3428], ["H", 1.0, 0.3333, 0.3428], ["Ga", 0.0063, 0.4993, 0.9987], ["Ga", 0.1627, 0.8189, 0.0008], ["Ga", 0.0056, 0.999, 0.0034], ["Ga", 0.1712, 0.3291, 0.0003], ["Ga", 0.3359, 0.6658, 0.0006], ["Ga", 0.3377, 0.1626, 0.0013], ["Ga", 0.4969, 0.4935, 0.9974], ["Ga", 0.6742, 0.8353, 0.9985], ["Ga", 0.5019, 0.9959, 0.9984], ["Ga", 0.6692, 0.3324, 0.0005], ["Ga", 0.8554, 0.6719, 0.0006], ["Ga", 0.838, 0.1672, 0.9986], ["N", 0.1666, 0.6585, 0.0156], ["N", 0.3309, 0.9888, 0.0133], ["N", 0.1723, 0.166, 0.0146], ["N", 0.3353, 0.4984, 0.0138], ["N", 0.5097, 0.8335, 0.0128], ["N", 0.5035, 0.3356, 0.0145], ["N", 0.6753, 0.6657, 0.0086], ["N", 0.8341, 1.0, 0.0136], ["N", 0.6723, 0.1651, 0.0136], ["N", 0.8388, 0.4988, 0.0128], ["N", 0.0064, 0.8356, 0.0165], ["N", 0.0038, 0.3317, 0.0125], ["Ga", 0.1663, 0.6654, 0.0562], ["Ga", 0.3328, 0.9978, 0.0552], ["Ga", 0.1682, 0.1673, 0.0561], ["Ga", 0.3335, 0.5, 0.0553], ["Ga", 0.5014, 0.8341, 0.055], ["Ga", 0.5006, 0.3342, 0.0556], ["Ga", 0.6673, 0.6662, 0.0544], ["Ga", 0.8324, 0.0003, 0.0556], ["Ga", 0.6676, 0.1661, 0.0551], ["Ga", 0.8343, 0.4993, 0.0553], ["Ga", 0.0011, 0.8335, 0.057], ["Ga", 0.0004, 0.3334, 0.055], ["N", 0.0, 0.5, 0.0693], ["N", 0.1667, 0.8333, 0.0693], ["N", 0.0, 0.0, 0.0693], ["N", 0.1667, 0.3333, 0.0693], ["N", 0.3333, 0.6667, 0.0693], ["N", 0.3333, 0.1667, 0.0693], ["N", 0.5, 0.5, 0.0693], ["N", 0.6667, 0.8333, 0.0693], ["N", 0.5, 0.0, 0.0693], ["N", 0.6667, 0.3333, 0.0693], ["N", 0.8333, 0.6667, 0.0693], ["N", 0.8333, 0.1667, 0.0693], ["Ga", 0.0, 0.5, 0.1112], ["Ga", 0.1667, 0.8333, 0.1112], ["Ga", 0.0, 0.0, 0.1112], ["Ga", 0.1667, 0.3333, 0.1112], ["Ga", 0.3333, 0.6667, 0.1112], ["Ga", 0.3333, 0.1667, 0.1112], ["Ga", 0.5, 0.5, 0.1112], ["Ga", 0.6667, 0.8333, 0.1112], ["Ga", 0.5, 0.0, 0.1112], ["Ga", 0.6667, 0.3333, 0.1112], ["Ga", 0.8333, 0.6667, 0.1112], ["Ga", 0.8333, 0.1667, 0.1112], ["N", 0.1667, 0.6667, 0.1249], ["N", 0.3333, 1.0, 0.1249], ["N", 0.1667, 0.1667, 0.1249], ["N", 0.3333, 0.5, 0.1249], ["N", 0.5, 0.8333, 0.1249], ["N", 0.5, 0.3333, 0.1249], ["N", 0.6667, 0.6667, 0.1249], ["N", 0.8333, 1.0, 0.1249], ["N", 0.6667, 0.1667, 0.1249], ["N", 0.8333, 0.5, 0.1249], ["N", 0.0, 0.8333, 0.1249], ["N", 1.0, 0.3333, 0.1249], ["Ga", 0.1667, 0.6667, 0.1668], ["Ga", 0.3333, 1.0, 0.1668], ["Ga", 0.1667, 0.1667, 0.1668], ["Ga", 0.3333, 0.5, 0.1668], ["Ga", 0.5, 0.8333, 0.1668], ["Ga", 0.5, 0.3333, 0.1668], ["Ga", 0.6667, 0.6667, 0.1668], ["Ga", 0.8333, 1.0, 0.1668], ["Ga", 0.6667, 0.1667, 0.1668], ["Ga", 0.8333, 0.5, 0.1668], ["Ga", 0.0, 0.8333, 0.1668], ["Ga", 1.0, 0.3333, 0.1668], ["N", 0.0, 0.5, 0.1805], ["N", 0.1667, 0.8333, 0.1805], ["N", 0.0, 0.0, 0.1805], ["N", 0.1667, 0.3333, 0.1805], ["N", 0.3333, 0.6667, 0.1805], ["N", 0.3333, 0.1667, 0.1805], ["N", 0.5, 0.5, 0.1805], ["N", 0.6667, 0.8333, 0.1805], ["N", 0.5, 0.0, 0.1805], ["N", 0.6667, 0.3333, 0.1805], ["N", 0.8333, 0.6667, 0.1805], ["N", 0.8333, 0.1667, 0.1805], ["Ga", 0.0, 0.5, 0.2225], ["Ga", 0.1667, 0.8333, 0.2225], ["Ga", 0.0, 0.0, 0.2225], ["Ga", 0.1667, 0.3333, 0.2225], ["Ga", 0.3333, 0.6667, 0.2225], ["Ga", 0.3333, 0.1667, 0.2225], ["Ga", 0.5, 0.5, 0.2225], ["Ga", 0.6667, 0.8333, 0.2225], ["Ga", 0.5, 0.0, 0.2225], ["Ga", 0.6667, 0.3333, 0.2225], ["Ga", 0.8333, 0.6667, 0.2225], ["Ga", 0.8333, 0.1667, 0.2225], ["N", 0.1667, 0.6667, 0.2362], ["N", 0.3333, 1.0, 0.2362], ["N", 0.1667, 0.1667, 0.2362], ["N", 0.3333, 0.5, 0.2362], ["N", 0.5, 0.8333, 0.2362], ["N", 0.5, 0.3333, 0.2362], ["N", 0.6667, 0.6667, 0.2362], ["N", 0.8333, 1.0, 0.2362], ["N", 0.6667, 0.1667, 0.2362], ["N", 0.8333, 0.5, 0.2362], ["N", 0.0, 0.8333, 0.2362], ["N", 1.0, 0.3333, 0.2362], ["H", 0.3333, 1.0, 0.258], ["H", 0.1667, 0.1667, 0.258], ["H", 0.3333, 0.5, 0.258], ["H", 0.5, 0.8333, 0.258], ["H", 0.6667, 0.6667, 0.258], ["H", 0.6667, 0.1667, 0.258], ["H", 0.8333, 0.5, 0.258], ["H", 0.0, 0.8333, 0.258], ["H", 1.0, 0.3333, 0.258], ["O", 0.8376, 0.5485, 0.8225], ["Si", 0.516, 0.1944, 0.8506], ["O", 0.9513, 0.2961, 0.9042], ["Si", 0.1584, 0.6876, 0.6501], ["O", 0.3169, 0.712, 0.9655], ["O", 0.0012, 0.5568, 0.6383], ["O", 0.5007, 0.6786, 0.7982], ["O", 0.7631, 0.6542, 0.728], ["O", 0.3422, 0.3188, 0.9147], ["O", 0.9962, 0.0781, 0.8225], ["Si", 0.2788, 0.7751, 0.7043], ["O", 0.4976, 0.1851, 0.9175], ["O", 0.5293, 0.059, 0.8556], ["O", 0.9276, 0.2215, 0.7861], ["O", 0.9821, 0.8379, 0.8941], ["O", 0.5323, 0.0081, 0.6393], ["Si", 0.1042, 0.8385, 0.7489], ["O", 0.852, 0.3601, 0.6842], ["O", 0.8377, 0.7661, 0.633], ["O", 0.5422, 0.2057, 0.6832], ["O", 0.5447, 0.476, 0.8337], ["Si", 0.8374, 0.2679, 0.7676], ["Si", 0.3628, 0.188, 0.9047], ["O", 0.5755, 0.8364, 0.8477], ["Si", 0.3121, 0.4007, 0.9396], ["O", 0.6927, 0.9577, 0.8019], ["Si", 0.601, 0.9963, 0.7781], ["Al", 0.8846, 0.5644, 0.7846], ["Si", 0.5149, 0.1772, 0.9516], ["Al", 0.0363, 0.3441, 0.9376], ["O", 0.3991, 0.1658, 0.6392], ["O", 0.7144, 0.5509, 0.779], ["Si", 0.4196, 0.546, 0.7759], ["O", 0.9633, 0.0475, 0.9162], ["Al", 0.5165, 0.3428, 0.6557], ["O", 0.8131, 0.1474, 0.8519], ["Al", 0.6465, 0.0686, 0.7215], ["O", 0.6279, 0.9501, 0.7473], ["O", 0.1399, 0.6855, 0.6842], ["O", 0.7213, 0.89, 0.9502], ["O", 0.5193, 0.0376, 0.9607], ["O", 0.6097, 0.3799, 0.7345], ["Si", 0.8742, 0.7348, 0.7034], ["Si", 0.1138, 0.1845, 0.844], ["O", 0.1575, 0.6812, 0.9207], ["O", 0.6797, 0.1673, 0.7798], ["O", 0.2425, 0.8275, 0.7351], ["O", 0.4649, 0.3687, 0.6902], ["Al", 0.3068, 0.6667, 0.9302], ["O", 0.4747, 0.4544, 0.6375], ["O", 0.885, 0.4271, 0.7694], ["O", 0.1934, 0.1829, 0.6775], ["O", 0.2664, 0.2739, 0.8312], ["O", 0.6552, 0.3176, 0.9621], ["Si", 0.6416, 0.8174, 0.9171], ["Al", 0.6392, 0.9961, 0.8657], ["O", 0.977, 0.9683, 0.9656], ["Si", 0.6806, 0.031, 0.6536], ["O", 0.2166, 0.048, 0.9135], ["O", 0.8852, 0.6126, 0.9262], ["O", 0.5225, 0.5711, 0.7483], ["Al", 0.8484, 0.4818, 0.6626], ["Si", 0.8373, 0.8768, 0.6541], ["O", 0.9759, 0.2107, 0.6884], ["O", 0.0779, 0.304, 0.8549], ["O", 0.5107, 0.1097, 0.7327], ["Si", 0.0253, 0.6273, 0.9412], ["O", 0.6974, 0.8907, 0.643], ["Si", 0.814, 0.4716, 0.8547], ["O", 0.0011, 0.4735, 0.9565], ["Al", 0.3645, 0.9934, 0.7567], ["Al", 0.4276, 0.0519, 0.6628], ["O", 0.0098, 0.7175, 0.7706], ["Si", 0.8435, 0.6916, 0.9015], ["Si", 0.9379, 0.3189, 0.7053], ["O", 0.3998, 0.2003, 0.8711], ["O", 0.1653, 0.3058, 0.9597], ["Si", 0.3025, 0.2831, 0.7022], ["O", 0.0211, 0.8341, 0.7198], ["O", 0.4766, 0.7239, 0.9185], ["O", 0.2057, 0.9837, 0.7646], ["O", 0.1168, 0.3091, 0.6391], ["O", 0.3353, 0.1809, 0.7224], ["O", 0.8071, 0.1617, 0.6382], ["O", 0.9757, 0.0325, 0.6449], ["Si", 0.644, 0.5324, 0.7467], ["O", 0.8633, 0.6251, 0.6801], ["O", 0.2316, 0.4797, 0.9251], ["Si", 0.942, 0.2935, 0.8699], ["O", 0.4065, 0.3995, 0.7873], ["O", 0.0596, 0.4443, 0.7219], ["O", 0.4675, 0.2206, 0.8187], ["O", 0.6863, 0.9548, 0.8983], ["O", 0.278, 0.656, 0.6388], ["O", 0.4398, 0.9422, 0.7832], ["Si", 0.8899, 0.0207, 0.9472], ["Si", 0.4194, 0.3397, 0.8183], ["O", 0.2786, 0.5355, 0.7657], ["O", 0.7445, 0.7612, 0.821], ["O", 0.1093, 0.0907, 0.8704], ["O", 0.9338, 0.4315, 0.8596], ["O", 0.2568, 0.38, 0.7164], ["O", 0.8946, 0.1673, 0.9584], ["O", 0.8067, 0.5886, 0.8741], ["O", 0.8375, 0.8463, 0.6872], ["O", 0.6704, 0.3284, 0.8564], ["O", 0.6713, 0.0308, 0.6871], ["Al", 0.2365, 0.5141, 0.7296], ["O", 0.3714, 0.9181, 0.687], ["Si", 0.0664, 0.0037, 0.8994], ["Si", 0.5021, 0.2442, 0.7152], ["Si", 0.6198, 0.795, 0.819], ["O", 0.3734, 0.1727, 0.9637], ["O", 0.0301, 0.7135, 0.9708], ["O", 0.6921, 0.3953, 0.6405], ["Si", 0.0656, 0.1926, 0.6632], ["Al", 0.864, 0.1093, 0.8152], ["O", 0.1855, 0.837, 0.6373], ["Al", 0.6971, 0.5894, 0.8168], ["O", 0.8193, 0.2212, 0.7317], ["O", 0.7191, 0.7252, 0.9092], ["O", 0.4461, 0.4887, 0.9597], ["O", 0.3382, 0.6764, 0.7124]]}, "structure_after_r2scan": {"lattice_angstrom": [[9.567, 5.524, 0.0], [-9.567, 5.524, 0.0], [0.0, 0.0, 46.7]], "sites_fractional": [["Ga", 0.999, 0.507, 0.5991], ["Ga", 0.1682, 0.8375, 0.5988], ["Ga", 0.0008, 0.0054, 0.6008], ["Ga", 0.1656, 0.3368, 0.6027], ["Ga", 0.3257, 0.6656, 0.6016], ["Ga", 0.3418, 0.1695, 0.6019], ["Ga", 0.4944, 0.4955, 0.6015], ["Ga", 0.6663, 0.835, 0.5998], ["Ga", 0.5025, 0.0046, 0.5993], ["Ga", 0.669, 0.3436, 0.6014], ["Ga", 0.8325, 0.6779, 0.5994], ["Ga", 0.8334, 0.1725, 0.6004], ["N", 0.1645, 0.6696, 0.5852], ["N", 0.3363, 0.0023, 0.5865], ["N", 0.1711, 0.1695, 0.5892], ["N", 0.3292, 0.5014, 0.5878], ["N", 0.4986, 0.8335, 0.5881], ["N", 0.5017, 0.3333, 0.5859], ["N", 0.6596, 0.6668, 0.5868], ["N", 0.834, 0.0031, 0.5872], ["N", 0.6673, 0.1745, 0.587], ["N", 0.8332, 0.5097, 0.5869], ["N", 0.0036, 0.8423, 0.5864], ["N", 0.9987, 0.3385, 0.5873], ["Ga", 0.1666, 0.6668, 0.5445], ["Ga", 0.3338, 0.0009, 0.545], ["Ga", 0.1681, 0.1674, 0.5461], ["Ga", 0.3327, 0.5, 0.546], ["Ga", 0.4991, 0.8325, 0.5455], ["Ga", 0.5004, 0.3331, 0.5451], ["Ga", 0.6647, 0.6658, 0.5452], ["Ga", 0.8337, 0.0004, 0.5451], ["Ga", 0.6668, 0.1686, 0.5453], ["Ga", 0.8329, 0.5009, 0.5451], ["Ga", 0.0008, 0.8347, 0.5448], ["Ga", 0.0003, 0.3343, 0.5454], ["N", 0.0, 0.5, 0.5315], ["N", 0.1667, 0.8333, 0.5315], ["N", 0.0, 0.0, 0.5315], ["N", 0.1667, 0.3333, 0.5315], ["N", 0.3333, 0.6667, 0.5315], ["N", 0.3333, 0.1667, 0.5315], ["N", 0.5, 0.5, 0.5315], ["N", 0.6667, 0.8333, 0.5315], ["N", 0.5, 0.0, 0.5315], ["N", 0.6667, 0.3333, 0.5315], ["N", 0.8333, 0.6667, 0.5315], ["N", 0.8333, 0.1667, 0.5315], ["Ga", 0.0, 0.5, 0.4896], ["Ga", 0.1667, 0.8333, 0.4896], ["Ga", 0.0, 0.0, 0.4896], ["Ga", 0.1667, 0.3333, 0.4896], ["Ga", 0.3333, 0.6667, 0.4896], ["Ga", 0.3333, 0.1667, 0.4896], ["Ga", 0.5, 0.5, 0.4896], ["Ga", 0.6667, 0.8333, 0.4896], ["Ga", 0.5, 0.0, 0.4896], ["Ga", 0.6667, 0.3333, 0.4896], ["Ga", 0.8333, 0.6667, 0.4896], ["Ga", 0.8333, 0.1667, 0.4896], ["N", 0.1667, 0.6667, 0.4759], ["N", 0.3333, 1.0, 0.4759], ["N", 0.1667, 0.1667, 0.4759], ["N", 0.3333, 0.5, 0.4759], ["N", 0.5, 0.8333, 0.4759], ["N", 0.5, 0.3333, 0.4759], ["N", 0.6667, 0.6667, 0.4759], ["N", 0.8333, 1.0, 0.4759], ["N", 0.6667, 0.1667, 0.4759], ["N", 0.8333, 0.5, 0.4759], ["N", 0.0, 0.8333, 0.4759], ["N", 1.0, 0.3333, 0.4759], ["Ga", 0.1667, 0.6667, 0.434], ["Ga", 0.3333, 1.0, 0.434], ["Ga", 0.1667, 0.1667, 0.434], ["Ga", 0.3333, 0.5, 0.434], ["Ga", 0.5, 0.8333, 0.434], ["Ga", 0.5, 0.3333, 0.434], ["Ga", 0.6667, 0.6667, 0.434], ["Ga", 0.8333, 1.0, 0.434], ["Ga", 0.6667, 0.1667, 0.434], ["Ga", 0.8333, 0.5, 0.434], ["Ga", 0.0, 0.8333, 0.434], ["Ga", 1.0, 0.3333, 0.434], ["N", 0.0, 0.5, 0.4203], ["N", 0.1667, 0.8333, 0.4203], ["N", 0.0, 0.0, 0.4203], ["N", 0.1667, 0.3333, 0.4203], ["N", 0.3333, 0.6667, 0.4203], ["N", 0.3333, 0.1667, 0.4203], ["N", 0.5, 0.5, 0.4203], ["N", 0.6667, 0.8333, 0.4203], ["N", 0.5, 0.0, 0.4203], ["N", 0.6667, 0.3333, 0.4203], ["N", 0.8333, 0.6667, 0.4203], ["N", 0.8333, 0.1667, 0.4203], ["Ga", 0.0, 0.5, 0.3783], ["Ga", 0.1667, 0.8333, 0.3783], ["Ga", 0.0, 0.0, 0.3783], ["Ga", 0.1667, 0.3333, 0.3783], ["Ga", 0.3333, 0.6667, 0.3783], ["Ga", 0.3333, 0.1667, 0.3783], ["Ga", 0.5, 0.5, 0.3783], ["Ga", 0.6667, 0.8333, 0.3783], ["Ga", 0.5, 0.0, 0.3783], ["Ga", 0.6667, 0.3333, 0.3783], ["Ga", 0.8333, 0.6667, 0.3783], ["Ga", 0.8333, 0.1667, 0.3783], ["N", 0.1667, 0.6667, 0.3646], ["N", 0.3333, 1.0, 0.3646], ["N", 0.1667, 0.1667, 0.3646], ["N", 0.3333, 0.5, 0.3646], ["N", 0.5, 0.8333, 0.3646], ["N", 0.5, 0.3333, 0.3646], ["N", 0.6667, 0.6667, 0.3646], ["N", 0.8333, 1.0, 0.3646], ["N", 0.6667, 0.1667, 0.3646], ["N", 0.8333, 0.5, 0.3646], ["N", 0.0, 0.8333, 0.3646], ["N", 1.0, 0.3333, 0.3646], ["H", 0.3333, 1.0, 0.3428], ["H", 0.1667, 0.1667, 0.3428], ["H", 0.3333, 0.5, 0.3428], ["H", 0.5, 0.8333, 0.3428], ["H", 0.6667, 0.6667, 0.3428], ["H", 0.6667, 0.1667, 0.3428], ["H", 0.8333, 0.5, 0.3428], ["H", 0.0, 0.8333, 0.3428], ["H", 1.0, 0.3333, 0.3428], ["Ga", 0.0029, 0.4976, 0.9993], ["Ga", 0.1597, 0.8174, 0.0009], ["Ga", 0.0025, 0.9973, 0.0036], ["Ga", 0.1686, 0.3283, 0.0007], ["Ga", 0.3322, 0.6651, 0.0007], ["Ga", 0.3349, 0.1613, 0.0017], ["Ga", 0.4936, 0.4924, 0.9973], ["Ga", 0.6716, 0.8341, 0.998], ["Ga", 0.4998, 0.9956, 0.9987], ["Ga", 0.6663, 0.3313, 0.0004], ["Ga", 0.8538, 0.6712, 0.9999], ["Ga", 0.8353, 0.1652, 0.9994], ["N", 0.1633, 0.6576, 0.016], ["N", 0.3289, 0.9878, 0.0135], ["N", 0.1696, 0.1647, 0.0146], ["N", 0.333, 0.4979, 0.0139], ["N", 0.5067, 0.8322, 0.0126], ["N", 0.5011, 0.3348, 0.0145], ["N", 0.6729, 0.6643, 0.0085], ["N", 0.8312, 0.9983, 0.014], ["N", 0.67, 0.1644, 0.0137], ["N", 0.8357, 0.4973, 0.0129], ["N", 0.0043, 0.8346, 0.0165], ["N", 0.0015, 0.3304, 0.013], ["Ga", 0.1659, 0.6655, 0.0564], ["Ga", 0.3324, 0.9976, 0.0552], ["Ga", 0.1677, 0.167, 0.0561], ["Ga", 0.3333, 0.5, 0.0553], ["Ga", 0.5013, 0.8339, 0.0548], ["Ga", 0.5005, 0.3344, 0.0555], ["Ga", 0.6672, 0.6661, 0.054], ["Ga", 0.8318, 0.9999, 0.0557], ["Ga", 0.6672, 0.1662, 0.0551], ["Ga", 0.8337, 0.4993, 0.0552], ["Ga", 0.0009, 0.8333, 0.057], ["Ga", 0.0001, 0.3334, 0.0552], ["N", 0.0, 0.5, 0.0693], ["N", 0.1667, 0.8333, 0.0693], ["N", 0.0, 0.0, 0.0693], ["N", 0.1667, 0.3333, 0.0693], ["N", 0.3333, 0.6667, 0.0693], ["N", 0.3333, 0.1667, 0.0693], ["N", 0.5, 0.5, 0.0693], ["N", 0.6667, 0.8333, 0.0693], ["N", 0.5, 0.0, 0.0693], ["N", 0.6667, 0.3333, 0.0693], ["N", 0.8333, 0.6667, 0.0693], ["N", 0.8333, 0.1667, 0.0693], ["Ga", 0.0, 0.5, 0.1112], ["Ga", 0.1667, 0.8333, 0.1112], ["Ga", 0.0, 0.0, 0.1112], ["Ga", 0.1667, 0.3333, 0.1112], ["Ga", 0.3333, 0.6667, 0.1112], ["Ga", 0.3333, 0.1667, 0.1112], ["Ga", 0.5, 0.5, 0.1112], ["Ga", 0.6667, 0.8333, 0.1112], ["Ga", 0.5, 0.0, 0.1112], ["Ga", 0.6667, 0.3333, 0.1112], ["Ga", 0.8333, 0.6667, 0.1112], ["Ga", 0.8333, 0.1667, 0.1112], ["N", 0.1667, 0.6667, 0.1249], ["N", 0.3333, 1.0, 0.1249], ["N", 0.1667, 0.1667, 0.1249], ["N", 0.3333, 0.5, 0.1249], ["N", 0.5, 0.8333, 0.1249], ["N", 0.5, 0.3333, 0.1249], ["N", 0.6667, 0.6667, 0.1249], ["N", 0.8333, 1.0, 0.1249], ["N", 0.6667, 0.1667, 0.1249], ["N", 0.8333, 0.5, 0.1249], ["N", 0.0, 0.8333, 0.1249], ["N", 1.0, 0.3333, 0.1249], ["Ga", 0.1667, 0.6667, 0.1668], ["Ga", 0.3333, 1.0, 0.1668], ["Ga", 0.1667, 0.1667, 0.1668], ["Ga", 0.3333, 0.5, 0.1668], ["Ga", 0.5, 0.8333, 0.1668], ["Ga", 0.5, 0.3333, 0.1668], ["Ga", 0.6667, 0.6667, 0.1668], ["Ga", 0.8333, 1.0, 0.1668], ["Ga", 0.6667, 0.1667, 0.1668], ["Ga", 0.8333, 0.5, 0.1668], ["Ga", 0.0, 0.8333, 0.1668], ["Ga", 1.0, 0.3333, 0.1668], ["N", 0.0, 0.5, 0.1805], ["N", 0.1667, 0.8333, 0.1805], ["N", 0.0, 0.0, 0.1805], ["N", 0.1667, 0.3333, 0.1805], ["N", 0.3333, 0.6667, 0.1805], ["N", 0.3333, 0.1667, 0.1805], ["N", 0.5, 0.5, 0.1805], ["N", 0.6667, 0.8333, 0.1805], ["N", 0.5, 0.0, 0.1805], ["N", 0.6667, 0.3333, 0.1805], ["N", 0.8333, 0.6667, 0.1805], ["N", 0.8333, 0.1667, 0.1805], ["Ga", 0.0, 0.5, 0.2225], ["Ga", 0.1667, 0.8333, 0.2225], ["Ga", 0.0, 0.0, 0.2225], ["Ga", 0.1667, 0.3333, 0.2225], ["Ga", 0.3333, 0.6667, 0.2225], ["Ga", 0.3333, 0.1667, 0.2225], ["Ga", 0.5, 0.5, 0.2225], ["Ga", 0.6667, 0.8333, 0.2225], ["Ga", 0.5, 0.0, 0.2225], ["Ga", 0.6667, 0.3333, 0.2225], ["Ga", 0.8333, 0.6667, 0.2225], ["Ga", 0.8333, 0.1667, 0.2225], ["N", 0.1667, 0.6667, 0.2362], ["N", 0.3333, 1.0, 0.2362], ["N", 0.1667, 0.1667, 0.2362], ["N", 0.3333, 0.5, 0.2362], ["N", 0.5, 0.8333, 0.2362], ["N", 0.5, 0.3333, 0.2362], ["N", 0.6667, 0.6667, 0.2362], ["N", 0.8333, 1.0, 0.2362], ["N", 0.6667, 0.1667, 0.2362], ["N", 0.8333, 0.5, 0.2362], ["N", 0.0, 0.8333, 0.2362], ["N", 1.0, 0.3333, 0.2362], ["H", 0.3333, 1.0, 0.258], ["H", 0.1667, 0.1667, 0.258], ["H", 0.3333, 0.5, 0.258], ["H", 0.5, 0.8333, 0.258], ["H", 0.6667, 0.6667, 0.258], ["H", 0.6667, 0.1667, 0.258], ["H", 0.8333, 0.5, 0.258], ["H", 0.0, 0.8333, 0.258], ["H", 1.0, 0.3333, 0.258], ["O", 0.8208, 0.5366, 0.8237], ["Si", 0.4991, 0.1826, 0.8514], ["O", 0.9347, 0.2856, 0.9055], ["Si", 0.1522, 0.6819, 0.6505], ["O", 0.3, 0.7016, 0.9658], ["O", 0.9949, 0.5511, 0.6387], ["O", 0.4852, 0.6694, 0.7997], ["O", 0.7477, 0.6447, 0.7283], ["O", 0.3281, 0.3094, 0.9152], ["O", 0.9812, 0.0696, 0.8235], ["Si", 0.2701, 0.7668, 0.7048], ["O", 0.4855, 0.1787, 0.9177], ["O", 0.5132, 0.0477, 0.8567], ["O", 0.9147, 0.2157, 0.7875], ["O", 0.9675, 0.8266, 0.8956], ["O", 0.5263, 0.0011, 0.6399], ["Si", 0.0924, 0.8276, 0.7499], ["O", 0.8451, 0.352, 0.6845], ["O", 0.835, 0.7584, 0.6339], ["O", 0.5348, 0.1997, 0.6841], ["O", 0.5304, 0.4666, 0.8347], ["Si", 0.8245, 0.2596, 0.7683], ["Si", 0.348, 0.178, 0.9054], ["O", 0.5653, 0.828, 0.849], ["Si", 0.3009, 0.3942, 0.9399], ["O", 0.6789, 0.949, 0.803], ["Si", 0.5891, 0.9863, 0.7786], ["Al", 0.8714, 0.5553, 0.7859], ["Si", 0.5075, 0.1736, 0.9516], ["Al", 0.0245, 0.3368, 0.9382], ["O", 0.394, 0.1584, 0.6397], ["O", 0.7029, 0.5446, 0.7799], ["Si", 0.4054, 0.5373, 0.7772], ["O", 0.9506, 0.0389, 0.9168], ["Al", 0.5103, 0.3343, 0.6565], ["O", 0.7979, 0.1385, 0.853], ["Al", 0.6372, 0.0596, 0.7221], ["O", 0.6182, 0.941, 0.7479], ["O", 0.1325, 0.6781, 0.6845], ["O", 0.7095, 0.8842, 0.9514], ["O", 0.5122, 0.0344, 0.9609], ["O", 0.596, 0.3705, 0.7361], ["Si", 0.8624, 0.7249, 0.7043], ["Si", 0.0988, 0.1749, 0.8451], ["O", 0.1423, 0.6725, 0.9208], ["O", 0.6664, 0.1571, 0.7801], ["O", 0.2312, 0.8166, 0.7357], ["O", 0.4566, 0.3623, 0.6908], ["Al", 0.2916, 0.6584, 0.9304], ["O", 0.4674, 0.4438, 0.6377], ["O", 0.8677, 0.4176, 0.7699], ["O", 0.1862, 0.1769, 0.6779], ["O", 0.2525, 0.2674, 0.8331], ["O", 0.6482, 0.3141, 0.962], ["Si", 0.6282, 0.8102, 0.9182], ["Al", 0.6252, 0.9875, 0.8667], ["O", 0.9638, 0.9595, 0.9662], ["Si", 0.6743, 0.0231, 0.6542], ["O", 0.2023, 0.0382, 0.9147], ["O", 0.8691, 0.6035, 0.928], ["O", 0.5101, 0.5632, 0.75], ["Al", 0.8423, 0.475, 0.6631], ["Si", 0.8318, 0.869, 0.6546], ["O", 0.9668, 0.2014, 0.6891], ["O", 0.0623, 0.2932, 0.8567], ["O", 0.5, 0.0998, 0.7331], ["Si", 0.0119, 0.6188, 0.9418], ["O", 0.6922, 0.8835, 0.6434], ["Si", 0.7963, 0.4603, 0.8559], ["O", 0.9904, 0.4669, 0.9572], ["Al", 0.3527, 0.982, 0.7571], ["Al", 0.4224, 0.0453, 0.6636], ["O", 0.9995, 0.7075, 0.7719], ["Si", 0.828, 0.6809, 0.9029], ["Si", 0.929, 0.3101, 0.706], ["O", 0.3813, 0.1863, 0.8717], ["O", 0.1561, 0.301, 0.9605], ["Si", 0.2946, 0.2764, 0.7028], ["O", 0.0085, 0.8221, 0.7209], ["O", 0.4635, 0.717, 0.9199], ["O", 0.1951, 0.974, 0.765], ["O", 0.1087, 0.3018, 0.6396], ["O", 0.3254, 0.1725, 0.7228], ["O", 0.8009, 0.1535, 0.6387], ["O", 0.9695, 0.0258, 0.6457], ["Si", 0.6312, 0.5245, 0.7477], ["O", 0.8538, 0.6148, 0.6813], ["O", 0.2185, 0.4716, 0.9254], ["Si", 0.926, 0.2836, 0.8712], ["O", 0.3901, 0.3903, 0.7886], ["O", 0.05, 0.4349, 0.7229], ["O", 0.4514, 0.2105, 0.8196], ["O", 0.6726, 0.948, 0.8996], ["O", 0.2718, 0.6506, 0.639], ["O", 0.4276, 0.9309, 0.7836], ["Si", 0.8789, 0.0143, 0.9478], ["Si", 0.4042, 0.3305, 0.8195], ["O", 0.2655, 0.5276, 0.7665], ["O", 0.7305, 0.7513, 0.8218], ["O", 0.0943, 0.0786, 0.8711], ["O", 0.9166, 0.4212, 0.8613], ["O", 0.2486, 0.3717, 0.7176], ["O", 0.8859, 0.1612, 0.9591], ["O", 0.7889, 0.5765, 0.8758], ["O", 0.8296, 0.8383, 0.6877], ["O", 0.6526, 0.3172, 0.8579], ["O", 0.6634, 0.0227, 0.6876], ["Al", 0.2274, 0.506, 0.7303], ["O", 0.3633, 0.9105, 0.6877], ["Si", 0.0526, 0.993, 0.9001], ["Si", 0.4924, 0.2356, 0.7162], ["Si", 0.6068, 0.7863, 0.8199], ["O", 0.3669, 0.17, 0.9641], ["O", 0.0212, 0.708, 0.9713], ["O", 0.6865, 0.3884, 0.641], ["Si", 0.0576, 0.1856, 0.6638], ["Al", 0.8498, 0.1015, 0.8162], ["O", 0.1791, 0.8312, 0.6378], ["Al", 0.6818, 0.5794, 0.8175], ["O", 0.8088, 0.2128, 0.7323], ["O", 0.7054, 0.7168, 0.9111], ["O", 0.4353, 0.4821, 0.9599], ["O", 0.3291, 0.6675, 0.7129]]}, "definitions": "The barrier for holes is the channel's valence edge less the insulator's, and that for electrons is the insulator's conduction edge less the channel's. By our own rule, the glass's valence edge passes over one filled level for every 20 anions, which in oxides usually puts it 0.2 to 0.7 eV under the highest, and with nitrogen can put it further. Its conduction edge passes over up to as many empty levels that are spread over fewer than ten atoms.", "notes_on_the_results": {"known_limit": "Against 12 measured cases on GaN and SiC, ten of this method's conduction edges were within about 0.8 eV, as often high as low. MgO's was about 3 eV too low, and that of an oxide of Al and Ti 1.5 eV too high. So a change in the barrier for electrons between insulators was no better than predicting none. "}, "run_times": ["r²SCAN and HSE06 on the channel's crystal (4 atoms): 11 s on 16 vCPUs (Intel Xeon).", "melt, quench and vibrations of the glass with PET-MAD, 6 runs (114 atoms): 998 to 3,211 s each on 4 vCPUs (AMD EPYC, Intel Xeon).", "r²SCAN relaxation of the glass in the DFT code, 6 runs (114 atoms): 89 to 119 s each on 16 vCPUs (AMD EPYC).", "levels of the glass in the DFT code, once with HSE06 and twice with dielectric-dependent PBE0, 6 runs (114 atoms): 182 to 553 s each on 16 vCPUs (AMD EPYC).", "melt and quench of the insulator on the channel with PET-MAD, 10 runs (291 atoms): 747 to 2,075 s each on 16 vCPUs (AMD EPYC, Intel Xeon).", "r²SCAN relaxation of the stack in the DFT code, 10 runs (381 atoms): 231 to 730 s each on 16 vCPUs (AMD EPYC)."]}